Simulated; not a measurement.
{"formula": "Ca2LaCuSe4", "space_group": "Cmcm", "property": "refractive index and optical absorption", "method": {"name": "r²SCAN+rVV10 by independent particles, moved to HSE06's gap, without excitons, local fields, phonons or spin–orbit coupling", "program": "dft", "known_error": "In our tests on 54 crystals with direct gaps over 1.2 eV, it missed the refractive index measured below the gap by 3% on average, while Abbe numbers were about a quarter too high, and absorption near the edge was often only half the measured."}, "notes": ["r²SCAN+rVV10 misplaces the f levels of La, so the transitions from or to them are unreliable.", "The onsets share the error of HSE06's gap. In our tests on 80 compounds of Cu or Ag, HSE06 missed the measured gap by 0.35 eV on average, and was usually too narrow.", "Coordinates of k are in the reciprocal axes of the conventional cell.", "The remaining notes are on the crystal's structure and ground state.", "r²SCAN+rVV10 puts Cu's and Ag's filled d levels too high, so such a compound's gap is typically 0.6 to 1.1 eV too narrow, and can close."], "structure": {"cell": {"a": 4.103, "b": 13.42, "c": 14.256}, "sites": [["Ca", "8f", 0, 0.3685, 0.0605], ["La", "4c", 0, 0.1148, 0.25], ["Cu", "4c", 0, 0.8475, 0.25], ["Se", "4a", 0, 0, 0], ["Se", "4c", 0, 0.4493, 0.25], ["Se", "8f", 0, 0.2771, 0.625]], "relaxed_in": "r²SCAN+rVV10", "starting_structure": "a calculated one from the Alexandria database"}, "values": {"refractive_index_at_long_wavelengths": 2.56, "electronic_permittivity": 6.57, "refractive_index_at_589_nm": 2.8, "refractive_index_at_589_nm_by_polarisation": {"along a": 2.85, "along b": 2.83, "along c": 2.7}, "birefringence_at_long_wavelengths": 0.115, "birefringence_at_589_nm": 0.153, "abbe_number": null, "onset_of_direct_absorption_at_1_per_μm_eV": 2.47, "onset_above_band_gap_eV": 0.83, "onset_of_direct_absorption_at_10_per_μm_eV": 3.08, "direct_absorption_at_589_nm_per_μm": 0, "efficiency_of_an_ideal_solar_cell_0.5_μm_thick_by_direct_absorption_percent": 8.4}, "ground_state": {"method": "r²SCAN+rVV10", "program": "dft", "energy_above_hull_meV_per_atom": 37, "magnetic_order": "none"}, "notes_on_the_results": {"notes": ["Every transition is moved up by 0.58 eV, which makes the least direct gap 2.09 eV, as in HSE06. The band gap in HSE06 is 1.64 eV, and without phonons nothing is absorbed between the two.", "The transition across r²SCAN+rVV10's least direct gap, at the zone-boundary point k = (0, 1, 0), is forbidden or nearly so: its Kane energy 2|p|²/m is under 0.01 eV. The first transition at that point whose mean Kane energy is 1 eV or more lies 1.47 eV higher.", "Direct absorption that is under 1 per μm, but can still matter in a thick piece, begins at the least direct gap of 2.09 eV.", "Some polarisation reaches 1 per μm at 2.41 eV, and at 2.61 eV all of them do, a spread of 0.20 eV. By axis, it is first reached at 2.47 eV along a, 2.61 eV along b and 2.41 eV along c.", "Up to 9 eV, the mean ε₂, smoothed, has peaks of 9.0 at 4.7 eV and 7.9 at 6.8 eV.", "The mean index rises by 0.2848 from 656 to 486 nm, for an Abbe number of 6.3, which doesn't count, since the crystal absorbs at or near those wavelengths.", "Sunlight (AM1.5G) offers 24.4 mA/cm² above the band gap of 1.64 eV, of which a film 500 nm thick on a mirror, with no reflection at its front, absorbs 6.9 by direct transitions. With only the radiative loss of a perfect absorber with that gap, a film's efficiency would be 8.4%. With so indirect a gap a real film also absorbs with a phonon's help, as silicon does, and could be far more efficient."]}, "run_times": {"this_property": ["HSE06 single point with band energies (16 atoms, 40 k-points, bands at 2 k-points): 40 s on 32 vCPUs (AMD EPYC).", "r²SCAN+rVV10 single point with independent-particle optics, 2 runs (16 atoms, 48 k-points): 58 s (1 k-point for the optics, 72 empty bands) and 16 min (116 empty bands) on 4 vCPUs (AMD EPYC).", "Together these used 88 vCPU-minutes."]}}